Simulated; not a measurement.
{"formula": "Bi2InCrO6", "space_group": "P2_1/c", "property": "relaxed structure and formation energy", "method": {"name": "r²SCAN+U (U = 1 eV on Cr)", "program": "dft", "known_error": "On oxides and halides with a U in our tests, it missed measured formation enthalpies by 0.03 eV per atom and volumes by 1% on average. Its competing phases and elements may have used any of our builds. Put on one zero, their energies agreed within 0.13 meV per atom in nine of ten, but about one magnetic run in fifty ended in another state."}, "notes": ["A learned potential took the relaxation's first steps, and DFT finished it. No distortion of lower symmetry was looked for, except any that an order of spins or orbitals brings, so the crystal may be unstable against one.", "The values with spin–orbit coupling rest on a further run, with no atom moved and the spins started along c. All the others leave it out. In our tests on four compounds of Pb, formation energies lay 0.12 eV per atom below measured enthalpies on average without the coupling, and 0.03 below with it.", "The hull is built from a list of measured and predicted phases of these elements, in the same method. Most of those were relaxed by a learned potential and then loosely by DFT, which in a few left the potential's cell as it was.", "The energies of the metals with a U, and of O₂, F₂ and Cl₂, each have a shift that is fitted to measured formation enthalpies.", "A label such as O1 counts that element's sites, in the structure's order.", "Our list of phases has no other structure of this formula, so none was compared.", "In our tests on oxides, the gap in r²SCAN with a U missed measured ones by 0.5 eV on average, and was about as often too wide as too narrow.", "With spin–orbit coupling a gap in r²SCAN+U is usually too narrow, so it needn't be nearer the real one than the gap without.", "r²SCAN+U can choose the wrong magnetic order, or give one to a crystal that really has none."], "caution": "Some of these results are doubtful; see the notes after them.", "structure": {"cell": {"a": 5.473, "b": 5.841, "c": 9.632, "beta": 124.46}, "sites": [["Bi", "4e", 0.2348, 0.0469, 0.7448], ["In", "2a", 0, 0, 0], ["Cr", "2d", 0.5, 0, 0.5], ["O", "4e", 0.1452, 0.1785, 0.4554], ["O", "4e", 0.2692, 0.7047, 0.4443], ["O", "4e", 0.3722, 0.0371, 0.2605]], "relaxed_in": "r²SCAN+U (U = 1 eV on Cr)", "before_relaxation": {"source": "a calculated one from the Alexandria database", "space_group": "P2_1/c", "cell": {"a": 5.538, "b": 5.929, "c": 9.747, "beta": 124.54}, "sites": [["Bi", "4e", 0.2287, 0.0523, 0.7397], ["In", "2a", 0, 0, 0], ["Cr", "2d", 0.5, 0, 0.5], ["O", "4e", 0.1464, 0.1767, 0.4591], ["O", "4e", 0.2556, 0.7085, 0.4371], ["O", "4e", 0.3732, 0.0439, 0.2604]]}}, "values": {"formation_energy_eV_per_atom": -1.72, "energy_above_hull_meV_per_atom": 45, "band_gap_eV": 1.89, "gap_is_direct": true, "least_direct_gap_eV": 1.89, "density_g_per_cm3": 8.91, "volume_Å3_per_atom": 12.69, "magnetic_order": "ferromagnetic", "kind_of_order_is_decided_in_this_method": false, "net_moment_μB_per_formula_unit": 3.0, "formation_energy_with_spin_orbit_eV_per_atom": -1.623, "band_gap_with_spin_orbit_eV": 1.69, "dimensions_of_bonding": 3, "is_polar": false, "nearest_neighbours_Å": {"Cr–O": 2.01, "In–O": 2.17, "Bi–O": 2.23}, "neighbours": {"Bi": "8 O at 2.23 to 2.84 Å [1 more O at 3.33 Å]", "In": "6 O (4 at 2.17 and 2 at 2.19 Å) [InO₆ octahedron, angles 86 to 94°]", "Cr": "6 O (2 at 2.01 and 4 at 2.02 Å) [CrO₆ octahedron]", "O1": "1 Cr at 2.02 Å, 1 In at 2.17 Å and 3 Bi (1 at 2.29, 1 at 2.66 and 1 at 2.84 Å)", "O2": "1 Cr at 2.02 Å, 1 In at 2.19 Å and 3 Bi (1 at 2.34, 1 at 2.71 and 1 at 2.83 Å)", "O3": "1 Cr at 2.01 Å, 1 In at 2.17 Å and 2 Bi at 2.23 and 2.52 Å"}, "shortest_distances_of_other_pairs_Å": {"Bi–In": 3.28, "Bi–Cr": 3.33, "Bi–Bi": 3.93, "In–Cr": 3.97}, "lowest_mixture_of_other_formulas": [{"formula": "Bi2O3", "space_group": "P2_1/c", "share_of_atoms": 0.5, "formation_energy_eV_per_atom": -1.373, "structure_is_from": "the Materials Project"}, {"formula": "Cr2O3", "space_group": "R-3c", "share_of_atoms": 0.25, "formation_energy_eV_per_atom": -2.375, "structure_is_from": "the Materials Project"}, {"formula": "In2O3", "space_group": "Ia-3", "share_of_atoms": 0.25, "formation_energy_eV_per_atom": -1.94, "structure_is_from": "the Materials Project"}], "energy_above_that_mixture_meV_per_atom": 45}, "notes_on_the_results": {"notes": ["Through its 8 O, Bi shares faces with 1 In and 1 Cr, edges with 4 Bi, 2 In and 2 Cr, and corners with 6 Bi, 1 In and 1 Cr. Through its 6 O, In shares faces with 2 Bi, edges with 4 Bi, and corners with 2 Bi and 6 Cr. Through its 6 O, Cr shares faces with 2 Bi, edges with 4 Bi, and corners with 2 Bi and 6 In.", "The formation energy is relative to rhombohedral Bi, tetragonal In, Cr's fitted energy and O₂'s fitted energy.", "The magnetic order is undecided, since the lowest states are too close to rank with confidence.", "The gap depends on the order: in r²SCAN+U and on the same k-points, another state, with opposed spins and no net moment, has a gap that is 0.30 eV wider.", "Occupations of the d shells' natural orbitals, out of 1 for each spin, with U = 1 eV on Cr: Cr, majority 0.99, 0.98 × 2, 0.30 × 2 and minority 0.23 × 2, 0.09 × 2, 0.08.", "The band gap is direct, at Γ. Both edges of the gap belong to the majority spin."]}, "run_times": {"relaxation_and_ground_state": ["The learned potential PET-OMat, first guess at the structure, which DFT may not use (20 atoms): 13 s on 4 vCPUs (AMD EPYC).", "r²SCAN+U single point, 7 runs (20 atoms): from 12 s (36 k-points, light settings) to 32 s (36 k-points, spin-polarised) on 4 vCPUs (AMD EPYC), summing to 2.3 min.", "r²SCAN+U single point, 12 runs (spin-polarised): from 9 s (20 atoms, 36 k-points, light settings) to 62 s (40 atoms, 80 k-points) on 16 vCPUs (AMD EPYC), summing to 5.2 min.", "r²SCAN+U relaxation (20 atoms, 36 k-points, spin-polarised, 8 steps): 19 s on 16 vCPUs (AMD EPYC).", "r²SCAN+U single point with band energies, 3 runs (20 atoms, spin-polarised): from 12 s (24 k-points, bands at 13 k-points) to 35 s (160 k-points, bands at 96 k-points) on 16 vCPUs (AMD EPYC), summing to 65 s.", "r²SCAN+U+SOC single point with band energies, 2 runs (20 atoms, 24 k-points): 81 s (bands at 13 k-points) and 9.2 min (with a search for the band edges over many further k-points) on 16 vCPUs (AMD EPYC).", "Together these used 4.7 vCPU-hours."]}}